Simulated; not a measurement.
{"formula": "SrSnOSe", "space_group": "Pnma", "property": "band gap", "method": {"name": "HSE06, without phonons or spin–orbit coupling, but for the values that name the coupling", "program": "dft", "known_error": "In our tests on 150 semiconductors to which it gave 1 to 4 eV, HSE06 missed the measured gap by 0.3 eV on average, and was up to about 1 eV too narrow in ionic ones."}, "notes": ["The change that spin–orbit coupling makes to the gap is from HSE06 made self-consistent with it.", "In our tests on 16 gaps under 4 eV, HSE06 with the coupling was 0.2 eV narrower than measured on average, and it can be 1 eV narrower in an ionic crystal."], "values": {"band_gap_eV": 2.04, "gap_type": "direct", "valence_top_at": "Γ", "conduction_bottom_at": "Γ", "least_direct_gap_eV": 2.04, "band_gap_with_spin_orbit_eV": 1.99, "least_direct_gap_with_spin_orbit_eV": 1.99}, "structure": {"cell": {"a": 7.417, "b": 3.99, "c": 12.97}, "sites": [["Sr", "4c", 0.1883, 0.25, 0.0623], ["Sn", "4c", 0.1815, 0.25, 0.7917], ["O", "4c", 0.4944, 0.25, 0.5951], ["Se", "4c", 0.123, 0.25, 0.3866]], "relaxed_in": "r²SCAN+rVV10", "starting_structure": "a calculated one from the Open Quantum Materials Database"}, "ground_state": {"method": "r²SCAN+rVV10", "program": "dft", "energy_above_hull_meV_per_atom": 116, "band_gap_eV": 1.75, "band_gap_with_spin_orbit_eV": 1.71, "magnetic_order": "none"}, "run_times": {"this_property": ["HSE06 single point with band energies (16 atoms, 30 k-points, bands at 8 k-points): 39 s on 16 vCPUs (AMD EPYC).", "HSE06 single point (16 atoms, 18 k-points): 14 s on 16 vCPUs (AMD EPYC).", "HSE06+SOC single point (16 atoms, 18 k-points): 2.2 min on 16 vCPUs (AMD EPYC).", "Together these used 49 vCPU-minutes."]}}